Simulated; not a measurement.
{"formula": "Pd8InGe2", "space_group": "C2/m", "property": "plasma frequency and Fermi velocity", "method": {"name": "r²SCAN", "program": "The DFT code and BoltzTraP2 26.3.1", "known_error": "In our tests on 28 metals, its plasma frequencies missed the measured ones by 13% in the median and were mostly too high, most of all in the magnets Fe and FeSn, at 1.7 and 2.6 times the measured."}, "notes": ["BoltzTraP2 interpolated the bands from 2575 irreducible k-points. The sums over the Fermi surface are at 300 K, without spin–orbit coupling. The plasma frequency is Drude's, unscreened. All electrons are taken to have one mean free path λ, which isn't calculated. Correlations that make electrons heavier are left out."], "values": {"plasma_frequency_eV": 4.46, "rms_fermi_velocity_1e5_m_per_s": 5.81, "resistivity_times_mean_free_path_1e-16_ohm_m2": 15.4, "lowest_plasma_frequency_eV": 4.1, "highest_plasma_frequency_eV": 4.82, "resistivity_times_mean_free_path_along_best_axis_1e-16_ohm_m2": 13.1, "resistivity_times_mean_free_path_along_worst_axis_1e-16_ohm_m2": 17.2}, "structure": {"cell": {"a": 7.4, "b": 11.083, "c": 4.49, "beta": 107.2}, "sites": [["Pd", "4g", 0, 0.2396, 0], ["Pd", "4i", 0.3827, 0, 0.179], ["Pd", "8j", 0.1968, 0.1252, 0.5927], ["In", "2a", 0, 0, 0], ["Ge", "4h", 0, 0.3202, 0.5]], "relaxed_in": "r²SCAN", "starting_structure": "a calculated one from the Alexandria database"}, "ground_state": {"method": "r²SCAN", "program": "dft", "energy_above_hull_meV_per_atom": 68, "magnetic_order": "none"}, "notes_on_the_results": {"notes": ["The plasma frequency is 4.82 eV at 6° from c, 4.44 at 6° from the normal to the bc plane and 4.10 along b, with a root mean square of 4.46. On their own k-mesh, these sums have 0.36 states per eV and atom at the Fermi level.", "The resistivity times λ is 13.1 × 10⁻¹⁶ Ω m² at 5° from c, 16.5 at 5° from the normal to the bc plane and 17.2 along b, with a harmonic mean of 15.4.", "The remaining notes are on the crystal's structure and ground state.", "Another structure of this formula, one from Alexandria in space group Immm, lies 35 meV per atom below the crystal."]}, "run_times": {"this_property": ["r²SCAN single point with band energies, 10 runs (11 atoms, 288 k-points): from 13 s (bands at 320 k-points) to 1.9 min (bands at 858 k-points) on 16 vCPUs, summing to 6.5 min.", "BoltzTraP2, band interpolation and Boltzmann transport, 4 runs (11 atoms, 6 bands): from 6 s (128 irreducible k-points) to 36 s (2,575 irreducible k-points) on 4 vCPUs (Intel Xeon), summing to 60 s.", "Together these used 1.8 vCPU-hours."]}}